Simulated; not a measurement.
{"property": "capture of carriers at a defect's level", "host": "monoclinic HfO₂", "formula": "HfO2", "space_group": "P2_1/c", "defect": "F on a site of O next to a vacancy of O", "symbol": "F_O–v_O", "level": "(0/-1)", "lies_on": "site 1 of O's 2 kinds (4 Hf at a mean 2.20 Å in the crystal) and site 2 of O's 2 kinds (3 Hf at a mean 2.08 Å in the crystal)", "series": ["Capture at the levels of F_O–v_O in monoclinic HfO₂", "Capture at the (0/-1) level of F_O in monoclinic HfO₂, alone and with a neighbouring defect", "Capture at the (0/-1) level of v_O in monoclinic HfO₂, alone and with a neighbouring defect"], "method": "Every value is calculated by DFT, and not measured, in our plane-wave PAW DFT code. Each is under its method's name: the screened hybrid HSE06; DD-r²SCAN, which is r²SCAN with a share of 1/ε∞ = 0.22 of unscreened exact exchange; the middle-range hybrid HISS; or plain r²SCAN, whose gap is too narrow. The cell has 144 sites, on r²SCAN's lattice, with one mean-value k-point and smooth cutoffs centred on 510 eV (HSE06 and HISS) and 570 eV (DD-r²SCAN and r²SCAN). Each charge's start came from a search of many sites, shapes and spins in r²SCAN and HSE06, on an earlier build. HSE06 relaxed those starts. To find two states that a downhill path joins, one charge's structure is then given the other charge and relaxed. Each method relaxed both states at those spins, and followed each along the line through the minima, with closed shells kept unpolarised. Lower electronic states were searched for at both minima's structures, and not at the other points. The points take a looser SCF tolerance than the default, which moved a test's energy by under 0.2 meV. Where the carrier leaves its orbital on the defect, the difference of the two curves is extended as a straight line. Levels have Kumagai and Oba's correction (Phys. Rev. B 89, 195205), and count from that method's own band edges. The ions beyond the cell are added, as a second vibration that a point charge displaces, to the relaxation energies, Huang–Rhys factors, light, barriers and cross-sections. Cross-sections follow Alkauskas, Yan and Van de Walle (Phys. Rev. B 90, 075202), on each method's anharmonic curves. All take HSE06's electron–phonon coupling with the bands within 26 meV of the edge, uncorrected for the cell's charge, and a point charge's Sommerfeld factor at HSE06's harmonic mean mass. That analysis is by our own code. There is no spin–orbit coupling, dispersion term, vibrational entropy or narrowing of the gap by vibrations.", "lab_check": {"result": "This kind missed most of the marks that were set before it was compared with measurements. Only its levels passed. The figures are HSE06's, mostly for Si, Ge and GaN, and no gate oxide or silicon nitride was checked.", "levels": "Passed in HSE06 and DD-r²SCAN, and missed in the other two. 55 of 57 were found, and missed by 0.13 eV on average (10% of the gap), and by up to 0.67. DD-r²SCAN's missed by 0.13, HISS's by 0.18 and r²SCAN's by 0.28. Differences within a host missed by 0.14 eV, which is 90% of their mean size, though those over 0.2 eV had the right sign in 93% of pairs. The only three in oxides (Ga₂O₃ and ZnO) were all about 0.4 eV too shallow (34 to 71% of their depth). HSE06's gaps of GaN and AlN are 8% too narrow, and the other hybrids' 5 to 16% too wide. Oxides' gaps may be further off.", "relaxation_energies": "Missed. 20 were too large by 0.17 eV on average (53% of the measured mean), as an offset and not a factor, and the other hybrids' were larger still. In GaN about 0.07 eV of that comes from how the measured ones are defined. Changes within a host were good to 28%, and those over 0.1 eV had the right sign in 96% of pairs. Ten phonon energies were 37% too low, largely as they leave out the ions beyond the cell.", "light": "Missed. All 16 energies were too low, by 0.45 eV on average (17%; DD-r²SCAN's missed by 12% and HISS's by 11%) and by up to 1.3 in ZnO, though changes over 0.2 eV within a host all had the right sign. Ten widths in GaN were within 11% on average, but their order was unreliable.", "cross_sections": "Missed badly. 30 of 44 got a value. The 16 that release under three times their relaxation energy were off by a median factor of 10, and by up to 10⁵. The other 14 were off by a median factor of about 6,000, and by up to 10¹⁰ or more, nearly all too low, as were all 7 at attractive centres.", "barriers": "Missed. The cross-sections' own had a value for only 11, which missed by 0.02 eV on average, or as much as their size. Of the 16 classical barriers on the curves, 8 were under 0.1 eV, and the rest were 0.12 to 2.3 eV. So a high barrier or a small cross-section here doesn't show that the real capture is slow."}, "known_error": "A random sample, of 69 levels of 25 defects, was repeated in HSE06 in a cell about twice as large, at one k-point. In gaps over 2 eV the levels moved by 0.3% of the gap on average, the relaxation energies by 1.5% of their mean and the barriers by 5% of theirs. In narrower gaps those were 1.3%, 7% and 27%, the last mostly in a few cases. Cross-sections typically moved under twofold, but at worst by over 10⁵ (in Ge). By the later, fuller set of those repeats, about one in nine distances between the minima, and one in seven Huang–Rhys factors, moved by 10% or more. Searching 26 crossings in all coordinates changed their barriers by about 20% of their mean, and lowered 5 by over 0.1 eV. In a small cell, VASP's HSE06 repeated 172 sums of the two relaxation energies to 0.3% of their mean in the wider gaps, and to 0.5% in the narrower. In one more it ended in another electronic state, and was 55% higher. A barrier that rests on an extended curve is rough. Searching 61 defects again, with three times the random moves, found a lower state at 7 of their 183 stable charges (4%).", "definitions": "Q is the mass-weighted distance along the straight line from the higher charge's minimum (x = 0) to the lower's (x = 1). A charge's relaxation energy is its energy at the other's structure above its own minimum. Its phonon energy is from the cell's curvature along Q about that minimum, and its Huang–Rhys factor counts the phonons in its relaxation. A barrier on the curves is the least classical energy at which the two states meet, with the carrier at its band's edge. Tunnelling or a crossing off the line can make a real activation energy far lower, and a repulsive centre's field adds to it. Marcus's is (released − λ)²/4λ, for the mean relaxation energy λ, where the two are within twofold. A capture is inverted if it releases more than the final charge's relaxation energy. Light's energies are vertical ones, between the level and that band's edge. They're given where they lie in the gap and both charges keep the carrier on the defect, and don't show that it glows. A width is at half height, for a Gaussian. It takes one vibration along the line for all those in the cell, and so is narrower than they would give wherever soft and stiff ones both take part. A cross-section is for direct capture by many phonons alone, into one final structure, and is the coefficient over √(3kT/m), with the density-of-states mass. It leaves out capture through excited or hydrogen-like states, other vibrations, Auger capture and light, so a real one can be far larger. The carrier is taken to be in its band, though many oxides trap holes by themselves. A host's atom between the sites, with an empty site beside it, has sometimes just swung aside by about 1 Å, with its bonds whole. A small v is a vacancy.", "notes_with_values_in_HSE06_unless_they_name_another_method": ["In this host HSE06 traps a hole with no defect, about 0.11 eV from its band's edge. So a defect binds one only by as much as its level is deeper than that."], "band_gap_eV": {"HSE06": 5.72, "DD-r²SCAN": 6.58, "HISS": 6.58, "r²SCAN": 4.59}, "level_above_valence_band_eV": {"HSE06": 5.39, "DD-r²SCAN": 5.92, "HISS": 6.13, "r²SCAN": 4.54}, "distance_between_the_minima_u½Å": {"HSE06": 2.1, "DD-r²SCAN": 2.16, "HISS": 2.21, "r²SCAN": 1.87}, "longest_move_of_an_atom_Å": {"HSE06": 0.09, "DD-r²SCAN": 0.09, "HISS": 0.09, "r²SCAN": 0.07}, "part_of_each_relaxation_energy_from_ions_beyond_the_cell_eV": 0.28, "states": [{"charge": 0, "net_spin_μB": 1, "structure_in_HSE06": "One F lies on a 3-fold site of O, with 3 Hf at 2.13 to 2.26 Å and 4 O at 2.52 to 2.74 Å. A 4-fold site of O is empty, 3.36 Å from the F.", "relaxation_energy_eV": {"HSE06": 0.72, "DD-r²SCAN": 0.75, "HISS": 0.78, "r²SCAN": 0.61}, "phonon_energy_meV": {"HSE06": 28, "DD-r²SCAN": 28, "HISS": 29, "r²SCAN": 27}, "Huang_Rhys_factor": {"HSE06": 19.0, "DD-r²SCAN": 20.0, "HISS": 21.0, "r²SCAN": 15.0}}, {"charge": -1, "net_spin_μB": 0, "structure_in_HSE06": "One F lies on a 3-fold site of O, with 3 Hf at 2.11 to 2.25 Å and 4 O at 2.52 to 2.73 Å. A 4-fold site of O is empty, 3.41 Å from the F.", "relaxation_energy_eV": {"HSE06": 0.62, "DD-r²SCAN": 0.66, "HISS": 0.7, "r²SCAN": 0.48}, "phonon_energy_meV": {"HSE06": 27, "DD-r²SCAN": 28, "HISS": 28, "r²SCAN": 25}, "Huang_Rhys_factor": {"HSE06": 16.0, "DD-r²SCAN": 17.0, "HISS": 18.0, "r²SCAN": 11.0}}], "electron_capture": {"reaction": "F_O–v_O(0) + e⁻ → F_O–v_O(-1)", "centre": "neutral", "energy_released_eV": {"HSE06": 0.33, "DD-r²SCAN": 0.66, "HISS": 0.44, "r²SCAN": 0.05}, "barrier_on_the_curves_eV": {"HSE06": 0.04, "DD-r²SCAN": 0.0, "HISS": 0.03}, "Marcus's_barrier_eV": {"HSE06": 0.04, "DD-r²SCAN": 0.0, "HISS": 0.03, "r²SCAN": 0.11}, "absorbed_light_that_frees_the_carrier_eV": {"HSE06": 1.05, "DD-r²SCAN": 1.41, "HISS": 1.23, "r²SCAN": 0.66}, "doubts_on_the_cross_section": "A value over 2.7e-14 cm² passes what s-wave scattering allows at 300 K, so it only shows that the capture is very fast.", "direct_multiphonon_cross_section_at_300_K_cm²": {"HSE06": 8e-15, "DD-r²SCAN": 3.3e-14, "HISS": 1.3e-14, "r²SCAN": 3.9e-16}, "its_range_among_the_hybrids_in_decades": 0.6, "in_HSE06": {"coupling_eV_per_u½Å": 0.045, "coupling_taken_at": "F_O–v_O(-1)", "Sommerfeld_factor_at_300_K": 1.0, "coefficient_at_300_K_cm³_per_s": 7.5e-08, "cross_section_cm²": {"150 K": 1.1e-14, "450 K": 7e-15}, "its_activation_energy_near_300_K_eV": -0.01}}, "hole_capture": {"reaction": "F_O–v_O(-1) + h⁺ → F_O–v_O(0)", "centre": "attractive", "energy_released_eV": {"HSE06": 5.39, "DD-r²SCAN": 5.92, "HISS": 6.13, "r²SCAN": 4.54}, "barrier_on_the_curves_eV": {"HSE06": "over 2.5", "DD-r²SCAN": "over 2.5", "HISS": "over 2.5", "r²SCAN": "over 2.5"}, "Marcus's_barrier_eV": {"HSE06": "over 2.5", "DD-r²SCAN": "over 2.5", "HISS": "over 2.5", "r²SCAN": "over 2.5"}, "emitted_light_eV": {"HSE06": 4.67, "DD-r²SCAN": 5.17, "HISS": 5.35, "r²SCAN": 3.93}, "its_width_at_0_K_eV": {"HSE06": 0.45, "DD-r²SCAN": 0.46, "HISS": 0.47, "r²SCAN": 0.44}, "doubts_on_the_cross_section": "In HSE06 the capture releases over three times its relaxation energy, where one vibration gives far too little, and other routes usually take over. The coupling along the line is very weak, as it is where symmetry forbids it, so other vibrations, or a band just past the edge, may carry the capture. An attractive centre often captures much faster through its hydrogen-like states.", "direct_multiphonon_cross_section_at_300_K_cm²": {"HSE06": "under 1e-24", "DD-r²SCAN": "under 1e-24", "HISS": "under 1e-24", "r²SCAN": "under 1e-24"}, "in_HSE06": {"coupling_eV_per_u½Å": 0.001, "coupling_taken_at": "F_O–v_O(0)", "Sommerfeld_factor_at_300_K": 15.0}}, "agreement_between_methods": {"the_level_lies": {"in the gap's upper half": "HSE06, DD-r²SCAN, HISS and r²SCAN"}, "the_lower_barrier_on_the_curves_is": {"the electron's": "HSE06, DD-r²SCAN, HISS and r²SCAN"}, "the_electron's_capture_is": {"not inverted": "HSE06, DD-r²SCAN, HISS and r²SCAN"}, "the_hole's_capture_is": {"inverted": "HSE06, DD-r²SCAN, HISS and r²SCAN"}, "range_of_λ_among_the_hybrids_as_percent_of_its_mean": 10}, "atoms_in_HSE06": {"orbital_that_takes_the_carrier": "By Löwdin's projections at x = 0.5 and one k-point, which can make like atoms differ, it has 33% on Hf1 (mostly d), 20% on Hf2 (mostly d), 14% on Hf4 (mostly d) and 8% on Hf5 (mostly d), and 3% on the half of the atoms that is furthest from the defect.", "bonds_and_near_distances_that_change_most_Å_from_0_to_-1": ["Hf4–Hf2 3.431 → 3.296", "Hf1–Hf2 3.271 → 3.140", "Hf1–Hf4 3.275 → 3.152", "Hf2–O11 2.186 → 2.257", "O9–Hf1 2.200 → 2.270", "O10–Hf4 2.184 → 2.251", "O7–Hf1 2.146 → 2.203", "Hf2–O8 2.088 → 2.136", "O4–Hf7 2.252 → 2.206"], "shortest_distances_between_a_vacancy's_neighbours_Å": ["Hf–Hf 3.27 → 3.14 (3.44 in the perfect crystal)", "Hf–Hf 3.27 → 3.15 (3.41 in the perfect crystal)", "Hf–Hf 3.29 → 3.24 (3.46 in the perfect crystal)", "Hf–Hf 3.43 → 3.30 (3.56 in the perfect crystal)", "Hf–Hf 3.43 → 3.42 (3.44 in the perfect crystal)", "Hf–Hf 3.96 → 3.89 (4.02 in the perfect crystal)"], "columns": "atom | place at x = 0, in Å from the defect's middle | move to x = 1, in Å | moments at x = 0 and 1, in μB | Bader charges likewise", "nearest_atoms": ["F1 | 1.43 0.16 -0.86 | 0.04 -0.03 -0.03 | 0.02 0.00 | -0.82 -0.82", "Hf1 | -0.01 -1.28 -0.01 | -0.03 0.06 0.05 | 0.36 0.00 | 1.82 1.70", "Hf2 | -2.01 1.26 -0.51 | 0.05 -0.05 0.05 | 0.17 0.00 | 2.41 2.25", "Hf3 | 3.16 1.37 -0.55 | -0.01 0.00 0.00 | 0.01 0.00 | 2.77 2.77", "Hf4 | -0.29 0.88 2.44 | 0.00 0.01 -0.07 | 0.10 0.00 | 2.52 2.36", "Hf5 | -2.52 -1.71 2.07 | 0.01 0.01 0.00 | 0.09 0.00 | 2.52 2.38", "Hf6 | 0.55 0.92 -2.80 | 0.00 0.00 0.01 | 0.01 0.00 | 2.78 2.78", "O1 | 0.86 -0.65 1.78 | -0.01 -0.05 0.05 | 0.02 0.00 | -1.38 -1.37", "O2 | 2.29 1.95 -2.42 | 0.01 0.00 -0.01 | 0.00 0.00 | -1.37 -1.37", "O3 | -0.92 -0.24 -1.74 | -0.01 0.00 -0.02 | 0.03 0.00 | -1.43 -1.42", "O4 | -0.97 2.36 1.09 | -0.01 0.07 0.01 | 0.03 0.00 | -1.43 -1.43", "O5 | -1.86 -0.22 3.42 | 0.00 0.01 -0.01 | 0.00 0.00 | -1.43 -1.43", "O6 | 1.74 -0.61 -3.43 | 0.00 0.00 -0.01 | 0.00 0.00 | -1.36 -1.36", "O7 | 1.85 -2.35 0.17 | 0.01 0.00 0.01 | 0.01 0.00 | -1.36 -1.36", "O8 | -3.25 2.79 0.17 | 0.00 -0.01 0.01 | 0.00 0.00 | -1.36 -1.36", "O9 | -0.55 -2.77 -1.53 | -0.01 0.00 0.00 | 0.01 0.00 | -1.41 -1.41", "O10 | 0.46 0.20 4.37 | 0.01 -0.01 0.00 | 0.00 0.00 | -1.36 -1.36", "Hf7 | 0.15 3.89 -0.12 | -0.01 0.00 0.00 | 0.01 0.00 | 2.77 2.77", "O11 | -2.77 1.94 -2.44 | 0.01 -0.01 0.00 | 0.00 0.00 | -1.36 -1.36"]}, "curves_in_HSE06": {"columns": "x | Q in u½Å | the cell's energy in eV above its own minimum, of F_O–v_O(0) | of F_O–v_O(-1). Brackets mark a point that the curve leaves out, as one charge's electrons are changing their state there or before it, and a dash one that wasn't obtained.", "points": ["-3.57 | -7.48 | (3.394) | –", "-2.10 | -4.39 | (1.149) | –", "-1.24 | -2.59 | 0.559 | (1.080)", "-0.58 | -1.21 | 0.133 | (0.698)", "0.00 | 0.00 | 0.000 | 0.333", "0.25 | 0.52 | 0.026 | 0.198", "0.50 | 1.05 | 0.106 | 0.092", "0.75 | 1.57 | 0.241 | 0.024", "1.00 | 2.10 | 0.431 | 0.000", "1.61 | 3.38 | 1.147 | 0.154", "2.20 | 4.62 | 2.172 | 0.613", "2.80 | 5.86 | 3.554 | 1.410", "3.41 | 7.14 | 5.365 | 2.609"]}, "host_crystal": {"primitive_cell_Å": ["5.1136 0.0000 -0.0068", "0.0000 5.1816 0.0000", "-0.8647 0.0000 5.2237"], "supercell_matrix": [[-1, 2, -1], [1, 2, 1], [2, -1, -1]], "nearest_image_Å": 12.4, "means_over_directions_in_r²SCAN": {"optical_permittivity": 4.55, "static_permittivity": 17.6, "mean_longitudinal_optical_phonon_meV": 83}, "masses_of_one_band_and_valley_in_HSE06": {"electron": {"density_of_states": 1.6, "harmonic_mean": 1.3}, "hole": {"density_of_states": 3.1, "harmonic_mean": 2.7}}}, "run_times": ["HSE06 relaxation and search for lower electronic states in our DFT code, 3 runs (143 atoms): 33 to 49 s each on one H100.", "HSE06 in our DFT code: both charges' relaxations, the points of both curves, and the searches for lower electronic states (143 atoms): 307 s on one H100.", "HSE06 relaxation of the perfect supercell, and band edges in the primitive cell, in our DFT code (144 atoms): 19 s on one H200.", "HSE06 electron–phonon couplings with the band edges in our DFT code (143 atoms): 166 s on one H100.", "DD-r²SCAN in our DFT code: both charges' relaxations, the points of both curves, and the searches for lower electronic states (143 atoms): 390 s on one H100.", "DD-r²SCAN relaxation of the perfect supercell, and band edges in the primitive cell, in our DFT code (144 atoms): 26 s on one H200.", "HISS in our DFT code: both charges' relaxations, the points of both curves, and the searches for lower electronic states (143 atoms): 334 s on one H100.", "HISS relaxation of the perfect supercell, and band edges in the primitive cell, in our DFT code (144 atoms): 49 s on one H200.", "r²SCAN in our DFT code: both charges' relaxations, the points of both curves, and the searches for lower electronic states (143 atoms): 2,554 s on 32 vCPUs (AMD EPYC 9755).", "r²SCAN relaxation of the perfect supercell, and band edges in the primitive cell, in our DFT code (144 atoms): 21 s on 32 vCPUs (AMD EPYC)."]}